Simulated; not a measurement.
{"title": "A matched pair for the selective deposition of Si: SiH₄, with no inhibitor, on bare Si and on HfO₂", "precursor": "SiH₄ [silane]", "series": ["Selective deposition: each precursor, with no inhibitor, on two surfaces. The first is bare Si(100), with buckled dimers (p(2×2)), and the second is amorphous HfO₂ with 6.7 OH per nm²", "Selective deposition: SiH₄ [silane], with no inhibitor, on two surfaces. The first is bare Si(100), with buckled dimers (p(2×2)), and the second is each member in turn"], "method": "Plane-wave PAW DFT, on periodic slabs. Learned potentials quenched any glass and proposed the poses and paths, and r²SCAN+rVV10 refined the lowest, so it gives the structures, bond lengths and charges. The other functionals' energies are single points on those structures, with hybrids only where the slab has a gap. A lower pose or path may exist, and only a few sorts of first reaction were searched.", "known_errors": "Such calculations failed our test of whether they predict a measured selectivity. A kinetic rule, which we fixed beforehand, turned their energies into a call of growth on one surface, on the other, or with no selectivity. It was right for 22 of 50 published cases (44%), where always saying “no selectivity” is right for 25. Of the 25 selective cases it got 6 and had 3 backwards, and it called 9 of the other 25 selective. Where all the functionals agreed it was right for 19 of 38. On 24 further cases it got 11, as does that same guess. This tests the slabs, the energies and that rule together, and says nothing of any one energy's accuracy. The simpler comparisons of rates that are given here weren't tested themselves, and neither they nor the methods' agreement should be read as a forecast of whether or where a film grows. Each surface is one small, ideal patch, which is taken to stay as it is. A rate is that of the most reactive site that was found, however scarce, so a face with few such sites can seem as reactive as one with many. Steps, grain boundaries, dirt, later reactions, the precursor's decomposition in the gas and the growth of nuclei are left out, so a ratio of first steps' rates isn't a film's selectivity. This method's transition states missed our check against measurements: r²SCAN+rVV10 put 18 of 19, mostly of small molecules on silicon and metals, lower against the gas than experiments do, and was off by 0.38 eV on average (76% of their mean size, or 3.7 decades in a rate at 250 °C), and rev-vdW-DF2 by 0.30 eV (59%). A second check judged r²SCAN+rVV10's mean errors by pass marks that we fixed beforehand. Its measurements are mostly of small molecules, and its desorptions mostly of weakly bound ones, near 200 K. The 55 free-energy barriers to desorption from metals were 22% off, mostly too high, which passes, but is no better than guessing one value for all (rev-vdW-DF2 was 30% off, mostly too low, and misses). Without Au and Ag r²SCAN+rVV10's error is 32%, which would miss. The 31 on bare oxides and graphite were 18% off, which passes (rev-vdW-DF2 was 29% off, and misses). The 20 prefactors of desorption were 1.5 decades off, mostly too high, which only just passes, but is no better than guessing one value for all. The 16 free-energy barriers to a first reaction on metals were 26% off, mostly too low, which misses (rev-vdW-DF2 was 26% off, mostly too low, and misses). The 14 free-energy barriers to a layer's decomposition on metals were 51% off, mostly too high, which misses, and is no better than guessing one value for all (rev-vdW-DF2 was 50% off, and misses). The worst was four times too high, in a perfect layer that left its fragments no free site, and 3 more layers gave no value. The 10 chances that a precursor reacts at a collision were 4.2 decades off, too high in 8, which misses, and is no better than guessing one value for all (rev-vdW-DF2 was 4.0 decades off, too high in 8, and misses). About half of those references are our estimates from the dose that saturates a face, whereas the calculation is for its best site. The 12 chances that H₂ or CH₄ reacts at a collision with a metal were 1.6 decades off, too high in 12, which passes (rev-vdW-DF2 was 1.0 decades off, too high in 10, and passes). The 43 full layers' densities were 27% off, which misses. On metals the outcome was right for 42 of 43 molecules that react on heating, and 18 of 27 that leave whole, which misses. Another 5 of its slowest cases hadn't ended. No rate was checked for a precursor of Mo, Ru or Hf, on a native oxide, or for any precursor on a layer.", "definitions": "Energies are electronic ones, in eV, with no zero-point term. A binding energy, a top and a reaction energy count from the surface and the molecule apart, and are negative where they lie lower. A reaction's top is its highest saddle, or what stands in for one, and its products may lie higher still. Its barrier is that top above the whole molecule's bound state, as it's given. No barrier was searched between that state and the gas or a path's start, so the desorption barrier is taken as the binding's size. A reaction's values are those of the site where its path was followed, and its product may lie lower at another. A table of the fastest reaction's rates takes each method's own fastest at each temperature. A star marks what is bound to the surface, and ·H a molecule or ligand that has taken up a hydrogen.", "rates": {"about": "Rates are by transition-state theory, from each named method's energies on r²SCAN+rVV10's structures, with a value for each temperature. The spread is the range of the methods' logarithms. rev-vdW-DF2 and optB88-vdW are close kin, so their agreement shows little. Gases are ideal, with their translation, rigid rotation, symmetry number and spin. Calculated vibrations are r²SCAN+rVV10's harmonic ones, of the whole molecule and of the surface's light atoms that it engages. A small imaginary one counts as real, and any under 50 cm⁻¹ is raised to that. Estimated vibrations come from a rule of ours, which turns a gas's rigid motions into soft vibrations and is fitted to calculated ones, so their prefactors are only typical ones. On 919 calculated states, most of them outside that fit, it misses the free energy's thermal part by 12% on average (about 13-fold in a rate at 280 °C), and by far more with bulky ligands, so it's shifted to match a like calculated state where there is one. Every site is taken to cover 0.2 nm², to match the calculated one, to ignore its neighbours and to trap each molecule that strikes it while it's empty. Desorption follows from that by detailed balance. “At once” marks a constant over kT/h, about 10¹³ s⁻¹, where this theory fails and no spread is given. A reaction's rate is how fast an unreacted site is converted for good, if that were its only reaction. A product can fall back until its by-product leaves, or until a further step uses it up, which is assumed to take a second. Only the time that a site spends unreacted is counted, so a rate can exceed that step's. The rate includes the wait for a molecule, so it can't exceed the collisions, and methods that all reach that limit may still differ on the barrier. Tunnelling, other conformers and a weakly bound molecule's free gliding are left out, so the spread isn't the whole error. These are single steps on an ideal face, and not rates of growth.", "celsius": [400, 500, 600], "pressures_Pa": {"precursor": 10}}, "surfaces": {"bare Si": {"is": "bare Si(100), with buckled dimers (p(2×2))", "note": "The p(2×2) buckling stands in for the real face's closely related c(4×2).", "slab's_band_edges_from_the_vacuum_eV": {"r²SCAN+rVV10": {"highest_filled": -5.35, "lowest_empty": -4.9}, "HSE06-D3(BJ)": {"highest_filled": -5.51, "lowest_empty": -4.7}}}, "HfO₂": {"is": "amorphous HfO₂ with 6.7 OH per nm²", "note": "This is one patch of 1.2 nm² of one glass, whose sites differ from each other and from other patches'.", "slab's_band_edges_from_the_vacuum_eV": {"r²SCAN+rVV10": {"highest_filled": -5.69, "lowest_empty": -1.4}, "HSE06-D3(BJ)": {"highest_filled": -6.39, "lowest_empty": -1.07}}}}, "precursor_on_the_clean_surfaces": {"bare Si": {"cell": "1.18 nm², 72 atoms before the gas, 2×2 k-points and 510 eV", "doubts": ["Scissions were searched for within a row of dimers. One across the trough between two rows is given only if a pose fell that way, and its top might be lower, as one molecule's was by 0.25 eV."], "whole_molecule": {"held_by": "one of its H, which bridges to the face's Si", "shortest_distances_Å": {"its H to the face's Si": 1.81}, "its_most_stretched_bond": "Si–H, by 6%", "binding_energy_eV": {"r²SCAN+rVV10": -0.43, "rev-vdW-DF2": -0.39, "optB88-vdW": -0.42, "HSE06-D3(BJ)": -0.57, "spread": "0.18 eV (42%)"}, "vibrations": "calculated", "desorption": {"log10_prefactor_per_second_at_500_C": 14.4, "log10_rate_constant_per_second": {"r²SCAN+rVV10": [12.2, 12.5, 12.7], "rev-vdW-DF2": [12.6, 12.8, 13.0], "optB88-vdW": [12.3, 12.6, 12.8], "HSE06-D3(BJ)": [11.2, 11.6, 11.9], "spread": [1.4, 1.2, 1.1]}}}, "fastest_reaction_by_r²SCAN+rVV10_at_500_C": {"equation": "SiH₄ → SiH₃* + H* (one of its paths)", "sort": "scission of its Si–H bond", "lengths_at_its_top_Å": {"Si–H, parting": 1.71, "Si–Si, forming": 2.8, "H–Si, forming": 1.61}, "barrier_eV": {"r²SCAN+rVV10": 0.25, "rev-vdW-DF2": 0.32, "optB88-vdW": 0.36, "HSE06-D3(BJ)": 0.32, "spread": "0.11 eV (44%)"}, "top_eV": {"r²SCAN+rVV10": -0.19, "rev-vdW-DF2": -0.06, "optB88-vdW": -0.06, "HSE06-D3(BJ)": -0.25, "spread": "0.19 eV (100%)"}, "reaction_energy_eV": {"r²SCAN+rVV10": -2.23, "rev-vdW-DF2": -1.99, "optB88-vdW": -2.07, "HSE06-D3(BJ)": -2.28, "spread": "0.29 eV (13%)"}, "vibrations": "calculated", "log10_prefactor_per_second_at_500_C": 12.2}, "log10_rate_of_the_fastest_reaction_per_site_per_second": {"r²SCAN+rVV10": [2.8, 2.6, 1.7], "rev-vdW-DF2": [1.9, 1.6, 0.4], "optB88-vdW": [1.9, 1.8, 0.8], "HSE06-D3(BJ)": [3.2, 3.0, 2.0], "spread": [1.3, 1.4, 1.6]}, "other_reactions": [{"equation": "SiH₄ → SiH₃* + H* (one of its paths)", "doubts": ["Some of these results are doubtful; see the notes after them."], "r²SCAN+rVV10": {"top_eV": 0.1, "reaction_energy_eV": -2.14}, "notes_on_the_results": {"doubts": ["Its reaction energy is that of a lower form of the product, to which no way was calculated."]}}]}, "HfO₂": {"cell": "1.19 nm², 105 atoms before the gas, 1×1 k-points and 540 eV", "whole_molecule": {"held_by": "no bond or hydrogen bond, going by distances", "shortest_distances_Å": {"its H to the face's Hf": 2.57}, "bader_charge_of_the_bound_molecule_e": 0.01, "binding_energy_eV": {"r²SCAN+rVV10": -0.4, "rev-vdW-DF2": -0.32, "optB88-vdW": -0.43, "HSE06-D3(BJ)": -0.51, "ωB97M-V": -0.45, "spread": "0.19 eV (48%)"}, "vibrations": "calculated", "desorption": {"log10_prefactor_per_second_at_500_C": 13.9, "log10_rate_constant_per_second": {"r²SCAN+rVV10": [12.1, 12.3, 12.5], "rev-vdW-DF2": [12.7, 12.8, 12.9], "optB88-vdW": [11.8, 12.1, 12.3], "HSE06-D3(BJ)": [11.3, 11.6, 11.9], "ωB97M-V": [11.7, 12.0, 12.2], "spread": [1.4, 1.2, 1.0]}}}, "fastest_reaction_by_r²SCAN+rVV10_at_500_C": {"equation": "O–H* + SiH₄ → O–SiH₃* + H₂", "sort": "exchange of its H with the face's O–H", "lengths_at_its_top_Å": {"O–H, parting": 1.11, "Si–H, parting": 2.62, "H–H, forming": 1.16, "Si–O, forming": 1.67}, "barrier_eV": {"r²SCAN+rVV10": 0.85, "rev-vdW-DF2": 0.86, "optB88-vdW": 0.88, "HSE06-D3(BJ)": 0.95, "ωB97M-V": 0.98, "spread": "0.13 eV (15%)"}, "top_eV": {"r²SCAN+rVV10": 0.45, "rev-vdW-DF2": 0.53, "optB88-vdW": 0.44, "HSE06-D3(BJ)": 0.44, "ωB97M-V": 0.53, "spread": "0.09 eV (20%)"}, "desorption_barrier_of_the_by_product_eV": {"r²SCAN+rVV10": 0.09, "rev-vdW-DF2": 0.07, "optB88-vdW": 0.1, "HSE06-D3(BJ)": 0.11, "ωB97M-V": 0.12, "spread": "0.05 eV"}, "vibrations": "calculated", "log10_prefactor_per_second_at_500_C": 11.2}, "log10_rate_of_the_fastest_reaction_per_site_per_second": {"r²SCAN+rVV10": [-1.8, -1.4, -1.0], "rev-vdW-DF2": [-2.4, -1.9, -1.5], "optB88-vdW": [-1.7, -1.3, -1.0], "HSE06-D3(BJ)": [-1.8, -1.3, -1.0], "ωB97M-V": [-2.4, -1.9, -1.5], "spread": [0.7, 0.6, 0.5]}, "other_reactions": [{"equation": "SiH₄ → SiH₃* + H*", "doubts": ["Some of these results are doubtful; see the notes after them."], "r²SCAN+rVV10": {"top_eV": 0.41, "reaction_energy_eV": 0.28}, "notes_on_the_results": {"doubts": ["At 500 °C its product mostly falls back.", "One of its bonds parts where no saddle was located, so its saddle is that of another stage."]}}]}}, "comparison": {"about": "These are calculated steps on ideal slabs, and no forecast of whether or where a film grows, even where the methods agree. A rule that we built on such steps called 22 of 50 published cases of selective deposition rightly (44%), where always saying “no selectivity” gets 25. What follows comes from the same states as the rates above. The precursor's uptake is how often an empty site gains it for at least a second. Where the bound molecule stays that long, every collision is assumed to count, less any that a calculated saddle before that state turns back. Otherwise it's the collisions times the chance of its likeliest reaction that leaves its central atom there. It has a range where a product can fall back or carry that atom off, or where the whole molecule, if it ignored its neighbours, would fill most sites but leaves within a second, as the further step that uses that state up takes a second or no time. Where r²SCAN+rVV10 has a by-product leave within that second, its calculated exit is the further step, and gives no range.", "log10_of_the_precursor's_uptake_on_bare Si_over_that_on_HfO₂": {"r²SCAN+rVV10": [4.6, 4.0, 2.7], "rev-vdW-DF2": [4.3, 3.5, "1.9 to 3.4"], "optB88-vdW": [3.6, 3.1, "1.8 to 2.9"], "HSE06-D3(BJ)": [5.0, 4.3, 3.0], "spread": [1.4, 1.2, 1.2]}, "at_500_C": "By r²SCAN+rVV10, on bare Si the precursor is taken up by reacting (SiH₄ → SiH₃* + H* (one of its paths)), at about 10^3 s⁻¹. On HfO₂ the precursor is taken up by reacting (O–H* + SiH₄ → O–SiH₃* + H₂), at about 10^-1 s⁻¹. Its calculated uptake is at least tenfold faster on bare Si by all 4 methods."}, "run_times": {"about": "Measured hours of all the calculations that this pair draws on, most of which other records share. A card is a GPU.", "programs": ["dft", "dft", "PET-MAD-S 1.6.0", "simple-dftd3 1.7"], "r²SCAN+rVV10": {"core_hours": 116.01}, "rev-vdW-DF2": {"core_hours": 6.06}, "optB88-vdW": {"core_hours": 8.79}, "HSE06-D3(BJ)": {"core_hours": 59.96, "card_hours": 0.01}, "ωB97M-V": {"core_hours": 77.45, "card_hours": 0.01}, "searches, and other runs": {"core_hours": 78.69, "card_hours": 0.07}}}